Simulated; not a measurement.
{"formula": "LiTaO3", "space_group": "R3c", "property": "relaxed structure and ground state", "method": {"name": "r²SCAN", "program": "VASP 6.6.1", "in_general": "The crystal is relaxed with density functional theory in VASP, a plane-wave PAW code, using r²SCAN, a meta-GGA functional, with spin. DFT starts from a learned potential's guess (PET-MAD or PET-OMat) where that lies near the starting structure, and from the starting structure too where the guess goes far. A few collinear magnetic orders are tried wherever a moment survives, and the relaxation keeps the starting symmetry unless such an order lowers it. All this is at 0 K, for perfectly ordered crystals, without zero-point energy, spin–orbit coupling, a Hubbard U or long-range dispersion forces. VASP gives the energies, forces and stresses, and our own optimiser moves the atoms and the cell, with the stress corrected for the finite cutoff."}, "structure": {"cell": {"a": 5.136, "c": 13.801}, "sites": [["Li", "6a", 0, 0, 0], ["Ta", "6a", 0, 0, 0.2162], ["O", "18b", 0.0469, 0.3438, 0.2855]], "relaxed_in": "r²SCAN", "starting_structure": "a measured one from the Crystallography Open Database", "before_relaxation": {"space_group": "R3c", "cell": {"a": 5.154, "c": 13.783}, "sites": [["Li", "6a", 0, 0, 0], ["Ta", "6a", 0, 0, 0.2201], ["O", "18b", 0.0495, 0.3434, 0.289]]}}, "values": {"volume_Å3_per_atom": 10.51, "density_g_per_cm3": 7.45, "formation_energy_eV_per_atom": -2.953, "cohesive_energy_eV_per_atom": 6.53, "band_gap_eV": 4.32, "least_direct_gap_eV": 4.34, "magnetic_order": "none"}, "measured": ["Measured at 293 K: a = 5.154 Å and c = 13.783 Å (Hsu et al., Acta Crystallographica B, 1997; COD 2101846). The relaxed volume is 0.6% smaller. In the measured cell, the relaxed fractional coordinates put every atom within 0.04 Å of its measured place."], "notes_on_the_results": {"notes": ["Relaxed LiTaO₃: space group R3c, 10 atoms in the primitive cell, 10.51 Å³ per atom, 7.45 g/cm³", "Neighbours: Li has 6 O (3 at 2.04 and 3 at 2.27 Å) [LiO₆ octahedron, uneven bonds, angles 74 to 110°]. Ta has 6 O (3 at 1.91 and 3 at 2.07 Å) [TaO₆ octahedron, angles 82 to 97°]. O has 2 Ta at 1.91 and 2.07 Å and 2 Li at 2.04 and 2.27 Å. The shortest Li–Ta distance is 2.98 Å, Li–Li 3.75 Å and Ta–Ta 3.75 Å.", "Formation energy: −2.953 eV per atom, from bcc Li (space group Im-3m), bcc Ta (space group Im-3m) and O₂ molecules.", "Magnetism: no moments survive from a start with parallel spins.", "Band gap (r²SCAN): 4.32 eV, indirect, from a point near k = (0.01, 0.03, 0.47) to Γ. At their nearest, the two edges' k-points lie 0.22 Å⁻¹ apart. The least direct gap is 4.34 eV, at Γ. Here k is in the reciprocal axes of the conventional cell."]}, "run_times": {"this_calculation": ["VASP, r²SCAN single point, 2 runs (10 atoms): 1.9 min (6×6×6 k-mesh) and 2.1 min (4×4×4 k-mesh, spin-polarised, light settings) on 4 vCPUs (AMD EPYC).", "The learned potential PET-OMat, finite-difference Hessian to precondition DFT's relaxation (10 atoms): 15 s on 4 vCPUs (Intel Xeon).", "VASP, r²SCAN relaxation (10 atoms, 4×4×4 k-mesh, 2 steps): 3.1 min on 4 vCPUs (AMD EPYC).", "VASP, r²SCAN single point with band energies (10 atoms, 108 k-points, bands at 91 k-points): 4.2 min on 4 vCPUs (AMD EPYC).", "Together these used 47 vCPU-minutes."]}}